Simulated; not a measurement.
{"formula": "Mo4Ga20Te", "space_group": "I4/m", "property": "relaxed structure and formation energy", "method": {"name": "r²SCAN", "program": "dft", "known_error": "On alloys and other crystals with few anions or none in our tests, it missed measured formation enthalpies by 0.05 eV per atom and volumes by 1.5% on average. Its competing phases and elements may have used any of our builds. Put on one zero, their energies agreed within 0.13 meV per atom in nine of ten, but about one magnetic run in fifty ended in another state."}, "notes": ["A learned potential took the relaxation's first steps, and DFT finished it. No distortion of lower symmetry was looked for, except any that an order of spins or orbitals brings, so the crystal may be unstable against one.", "The values with spin–orbit coupling rest on a further run, with no atom moved. All the others leave it out.", "The hull is built from a list of measured and predicted phases of these elements, in the same method. Most of those were relaxed by a learned potential and then loosely by DFT, which in a few left the potential's cell as it was.", "In our tests the cohesive energies of 22 transition metals missed by 0.4 eV per atom on average, and a compound carries its elements' errors in proportion.", "The states at the Fermi level are averaged over about 0.1 eV.", "A label such as Ga1 counts that element's sites, in the structure's order.", "The formation energy is relative to bcc Mo, α-Ga and trigonal Te.", "Our list of phases has no other structure of this formula, so none was compared."], "structure": {"cell": {"a": 12.937, "c": 5.306}, "sites": [["Mo", "8h", 0.2345, 0.4182, 0], ["Ga", "8f", 0.25, 0.25, 0.25], ["Ga", "8h", 0.0574, 0.7828, 0], ["Ga", "8h", 0.36, 0.5738, 0], ["Ga", "16i", 0.0633, 0.3677, 0.2494], ["Te", "2a", 0, 0, 0]], "relaxed_in": "r²SCAN", "before_relaxation": {"source": "a calculated one from the Open Quantum Materials Database", "space_group": "I4/m", "cell": {"a": 13.023, "c": 5.321}, "sites": [["Mo", "8h", 0.2341, 0.4187, 0], ["Ga", "8f", 0.25, 0.25, 0.25], ["Ga", "8h", 0.0565, 0.7855, 0], ["Ga", "8h", 0.3614, 0.5735, 0], ["Ga", "16i", 0.0647, 0.3661, 0.2502], ["Te", "2a", 0, 0, 0]]}}, "values": {"formation_energy_eV_per_atom": -0.15, "energy_above_hull_meV_per_atom": 26, "cohesive_energy_eV_per_atom": 3.41, "band_gap_eV": 0.0, "states_at_fermi_level_per_eV_per_atom": 0.3, "unenhanced_sommerfeld_coefficient_mJ_per_K2_per_mol_of_atoms": 0.7, "density_g_per_cm3": 7.13, "volume_Å3_per_atom": 17.76, "magnetic_order": "none", "formation_energy_with_spin_orbit_eV_per_atom": -0.149, "band_gap_with_spin_orbit_eV": 0.0, "states_at_fermi_level_with_spin_orbit_per_eV_per_atom": 0.3, "dimensions_of_bonding": 3, "is_polar": false, "nearest_neighbours_Å": {"Mo–Ga": 2.56, "Ga–Ga": 2.65, "Ga–Te": 2.91}, "neighbours": {"Mo": "10 Ga at 2.56 to 2.74 Å", "Ga1": "2 Mo at 2.56 Å and 8 Ga at 2.65 to 3.00 Å", "Ga2": "2 Mo at 2.74 Å, 8 Ga (4 at 2.82 to 2.85 and 4 at 3.28 to 3.30 Å) and 1 Te at 2.91 Å", "Ga3": "2 Mo at 2.59 Å (158° apart), 8 Ga at 2.90 to 3.30 Å and 2 Te at 3.35 Å", "Ga4": "8 Ga (6 at 2.65 to 2.86 and 2 at 3.23 to 3.28 Å) and 2 Mo at 2.65 and 2.66 Å", "Te": "12 Ga (4 at 2.91 and 8 at 3.35 Å)"}, "lowest_mixture_of_other_formulas": [{"formula": "MoGa4", "space_group": "Im-3m", "share_of_atoms": 0.8, "formation_energy_eV_per_atom": -0.175, "structure_is_by_analogy": true}, {"formula": "Ga", "share_of_atoms": 0.12}, {"formula": "GaTe", "space_group": "C2/m", "share_of_atoms": 0.08, "formation_energy_eV_per_atom": -0.445, "structure_is_from": "the Materials Project"}], "energy_above_that_mixture_meV_per_atom": 26}, "notes_on_the_results": {"notes": ["No lower state came from starting with parallel or opposed spins."]}, "run_times": {"relaxation_and_ground_state": ["The learned potential PET-MAD, first guess at the structure, which DFT may not use (25 atoms): 15 s on 4 vCPUs (AMD EPYC).", "r²SCAN single point, 3 runs (25 atoms): from 34 s (81 k-points, light settings) to 1.8 min (24 k-points, spin-polarised) on 4 vCPUs (Intel Xeon), summing to 3.2 min.", "r²SCAN single point, 9 runs: from 12 s (25 atoms, 96 k-points, light settings) to 56 s (50 atoms, 40 k-points, spin-polarised, light settings) on 16 vCPUs (Intel Xeon), summing to 5.1 min.", "r²SCAN relaxation, 2 runs (25 atoms): 24 s (81 k-points, 6 steps) and 30 s (192 k-points, 5 steps) on 16 vCPUs (Intel Xeon).", "r²SCAN single point with band energies (25 atoms, 160 k-points, bands at 101 k-points): 75 s on 16 vCPUs (Intel Xeon).", "r²SCAN single point with density of states (25 atoms, 81 k-points, 648-point k-mesh for the density of states): 46 s on 16 vCPUs (Intel Xeon).", "r²SCAN+SOC single point with density of states (25 atoms, 81 k-points, 648-point k-mesh for the density of states): 56 s on 16 vCPUs (AMD EPYC).", "Together these used 2.6 vCPU-hours."]}}